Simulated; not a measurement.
{"formula": "Ag3AsSe4", "space_group": "I-42m", "property": "effective masses", "method": {"name": "HSE06 with spin–orbit coupling and without phonons, as the bare bands' conductivity masses, averaged over each edge's carriers at 300 K", "program": "dft"}, "notes": ["Coordinates of k are in the reciprocal axes of the conventional cell.", "The remaining notes are on the crystal's structure and ground state.", "r²SCAN+rVV10 puts Cu's and Ag's filled d levels too high, so such a compound's gap is typically 0.6 to 1.1 eV too narrow, and can close."], "caution": "Some of these results are doubtful; see the notes after them.", "values": {"electron_mass_mₑ": 0.098, "electron_mass_in_the_lightest_direction_mₑ": 0.098, "electron_mass_in_the_heaviest_direction_mₑ": 0.099, "electron_density_of_states_mass_mₑ": 0.087, "effective_density_of_conduction_states_at_300_K_per_cm3": 6.5e+17, "hole_mass_mₑ": 0.8, "hole_mass_in_the_lightest_direction_mₑ": 0.7, "hole_mass_in_the_heaviest_direction_mₑ": 0.86, "hole_density_of_states_mass_mₑ": 1.0, "effective_density_of_valence_states_at_300_K_per_cm3": 2.7e+19}, "structure": {"cell": {"a": 5.97, "c": 11.514}, "sites": [["Ag", "2a", 0, 0, 0], ["Ag", "4d", 0, 0.5, 0.25], ["As", "2b", 0, 0, 0.5], ["Se", "8i", 0.2288, 0.2288, 0.3814]], "relaxed_in": "r²SCAN+rVV10", "starting_structure": "a guess, made by putting other elements into another crystal's structure, and relaxing or resizing it with learned potentials"}, "ground_state": {"method": "r²SCAN+rVV10", "program": "dft", "energy_above_hull_meV_per_atom": 58, "magnetic_order": "none"}, "notes_on_the_results": {"notes": ["Electrons at 300 K, from the DFT code's levels in HSE06, with spin–orbit coupling. The sums are on a k-mesh of 70,400 points, which is filled where there are carriers. HSE06's levels were found at 33 distinct points, and give a gap of 0.53 eV. The electrons lie in one valley at Γ.", "Over all their valleys, the conductivity mass is 0.099 mₑ in the ab plane and 0.098 along c, with a harmonic mean of 0.098. The density-of-states mass is 0.087 mₑ, and so the complexity factor is 0.8, which is that mass over the conductivity mass's harmonic mean in all three directions, both unrounded, to the power 3/2. Among the calculated states within 0.1 eV of the edge, the next band lies at least 1.96 eV higher at the same wavevector.", "The least direct gap is only 0.53 eV. Light masses often go nearly as that gap, and then share HSE06's error in it. Their mean at 300 K can be well above the mass at the edge itself.", "Holes at 300 K, from the DFT code's levels in HSE06, with spin–orbit coupling. The sums are on a k-mesh of 25,088 points, which is filled where there are carriers. HSE06's levels were found at 308 distinct points, and give a gap of 0.53 eV. The holes lie in one valley at Γ. Another maximum is 0.27 eV further from the gap, in two valleys at the zone-boundary point k = (0.5, 0.5, 0).", "Over all their valleys, the conductivity mass is 0.86 mₑ in the ab plane and 0.70 along c, with a harmonic mean of 0.80. The density-of-states mass is 1.04 mₑ, and so the complexity factor is 1.5, which is that mass over the conductivity mass's harmonic mean in all three directions, both unrounded, to the power 3/2. Somewhere among the calculated states within 0.1 eV of the edge, the band meets the next.", "The remaining notes are on the crystal's structure and ground state.", "Another structure of this formula, one built by analogy with a form of Ag₃PSe₄, in space group Pmn2_1, lies 19 meV per atom below the crystal."], "on_the_method": {"known_error": "We have no test on so narrow a gap, and in our tests on 15 crystals without moments and with gaps over 1 eV, HSE06's electron masses were typically 10% from the measured ones, while holes' are less sure."}}, "run_times": {"this_property": ["HSE06 single point with band energies, 2 runs (8 atoms, 75 k-points, bands at 3 k-points): 36 to 72 s each on 16 vCPUs.", "HSE06 single point (8 atoms, 75 k-points): 24 s on 16 vCPUs (AMD EPYC).", "r²SCAN single point with band energies, 2 runs (8 atoms, 32 k-points, bands at 36 k-points): 17 to 19 s each on 4 vCPUs (Intel Xeon).", "HSE06+SOC single point with band energies, 45 runs (8 atoms, 32 k-points): from 2.1 min (bands at 3 k-points) to 15 min (bands at 9 k-points) on 16 vCPUs, summing to 4.5 h.", "Together these used 73 vCPU-hours."]}}